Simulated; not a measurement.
{"formula": "Sb2Te3", "space_group": "C2/m", "property": "point defect", "of": {"defect": "interstitial Te"}, "method": {"name": "r²SCAN+rVV10 supercell at one k-point, searched from several starting structures in PBEsol, corrected for its size, and set against HSE06's band edges", "program": "VASP 6.6.1, with our DFT code for the band edges and the permittivity, and pydefect 0.10.1 for the correction", "known_error": "This sort of defect wasn't checked systematically, but donors' levels deeper than 0.1 eV were 0.4 eV from measured ones on average, and anion vacancies' 0.6 eV; formation energies were 0.5 eV off for Schottky and Frenkel pairs, nearly all in halides, and a like calculation of neutral oxygen vacancies was 0.8 eV off."}, "notes": ["Only its likeliest places were calculated, so a lower one may have been missed. Only the nearest neighbours are listed, so longer bonds may be left out.", "The remaining notes are on the crystal's structure and ground state.", "Without spin–orbit coupling, a narrow gap in r²SCAN+rVV10 of a compound of Sb, Te, Hg or Tl can be too wide as well as too narrow.", "With spin–orbit coupling a gap in r²SCAN+rVV10 is usually too narrow, so it needn't be nearer the real one than the gap without."], "caution": "Some of these results are doubtful; see the notes after them.", "values": {"stable_charges": null, "transition_levels": null, "formation_energy_with_fermi_level_at_valence_band_top_eV": null, "formation_energy_with_fermi_level_in_mid_gap_eV": null}, "structure": {"cell": {"a": 15.457, "b": 4.247, "c": 10.175, "beta": 95.4}, "sites": [["Sb", "4i", 0.0185, 0, 0.2855], ["Sb", "4i", 0.2352, 0, 0.6837], ["Te", "4i", 0.1698, 0, 0.1454], ["Te", "4i", 0.3638, 0, 0.5035], ["Te", "4i", 0.427, 0, 0.1381]], "relaxed_in": "r²SCAN+rVV10", "starting_structure": "a calculated one from the Materials Project"}, "ground_state": {"method": "r²SCAN+rVV10", "program": "our DFT code", "energy_above_hull_meV_per_atom": 35, "magnetic_order": "none"}, "notes_on_the_results": {"notes": ["Charges from +2 to −2 were calculated, in a supercell of 50 atoms whose images lie 10.2 Å apart. There, at one mean-value k-point, away from Γ, VASP relaxed 20 defect structures with PBEsol, and then, with r²SCAN+rVV10, the best at each charge that the defect held. A relaxation stops, often at its first step in the second functional, once it is predicted to gain under 4 meV more in the first or 8 meV in the second, and that gain is counted. One that runs out of steps may have up to 50 meV left. The size correction (after Kumagai and Oba) uses a static permittivity of 17 to 183 by axis, from our DFT code's perturbation theory with r²SCAN. That functional gives this crystal a direct gap of only 0.43 eV, so the permittivity is a rough one, from a coarse k-mesh that avoids the points of high symmetry.", "The band edges are HSE06's, by our DFT code, 0.5 eV apart. Aligned by the mean electrostatic potential, HSE06's valence-band top lies 0.12 eV below r²SCAN+rVV10's, and its conduction-band bottom 0.09 eV above r²SCAN+rVV10's, whose gap is 0.30 eV with the supercell's settings. These values leave out spin–orbit coupling, which narrows the ground state's gap by 0.11 eV. Unless it is said below, a deep level stays put while those edges move, so its depth changes by that edge's shift.", "The defect's levels aren't settled, since at a charge of +2, −1 and −2 the whole cell rearranged. Started from the same rearrangement, the perfect supercell gains nothing that matters in PBEsol, so the rearrangement is the defect's own, and reaches too far for this cell.", "The study goes on without counting those runs of the defect, so none of the numbers below is settled. The states that are counted give no level in the gap.", "At a charge of 0, it has 6 Te at 2.79 to 3.39 Å, and 2 Te atoms have moved 0.9 to 1.0 Å away from it.", "Formation energy, not settled: 1.13 eV with the Fermi level in mid-gap (1.13 eV at the valence-band top and 1.13 eV at the conduction-band bottom), under the conditions of growth that favour the defect most, with a chemical potential, counted from the element at 0 K, of 0.00 eV for Te, in equilibrium with elemental Te. These energies put the crystal 5 meV per atom above its competing phases of other formulas, which is within the functional's error, so it is taken as level with them, which narrows the chemical potentials' range or fixes them.", "At a charge of +2, −1 and −2 at least one starting structure didn't settle, or rearranged the whole cell, and is left out.", "These further numbers aren't settled. States at a charge of +2, −1 and −2 aren't counted, since the whole cell rearranged. If they are counted, then by r²SCAN+rVV10's own states, at +2, +1, 0, −1 and −2, (+2/0) lies 0.17 eV above the valence-band top, (0/−2) lies 0.10 eV below the conduction-band bottom and the uncounted state at a charge of −1 misses being stable by 0.15 eV.", "The remaining notes are on the crystal's structure and ground state.", "The crystal lies 35 meV per atom above another structure of this formula, a measured one (COD 9007590) in space group R-3m, whose strongest bonds, judged by their lengths, form layers."]}, "run_times": {"this_property": ["Our DFT code, r²SCAN single point, 2 runs (10 atoms): 9 s (36 k-points) and 16 s (120 k-points) on 4 vCPUs (AMD EPYC).", "Our DFT code, r²SCAN single point with band energies, 4 runs (10 atoms, 81 k-points): from 7 s (bands at 68 k-points) to 13 s (bands at 132 k-points) on 16 vCPUs (AMD EPYC), summing to 39 s.", "Our DFT code, r²SCAN single point with band energies, 3 runs (10 atoms): from 7 s (60 k-points, bands at 4 k-points) to 18 s (81 k-points, bands at 30 k-points) on 4 vCPUs (AMD EPYC), summing to 38 s.", "Our DFT code, HSE06 single point with band energies (10 atoms, 60 k-points, bands at 11 k-points): 5.7 min on 16 vCPUs (AMD EPYC).", "Our DFT code, r²SCAN DFPT permittivity and Born charges with their ground state (10 atoms, 30 k-points): 2.9 min on 16 vCPUs (AMD EPYC).", "Our DFT code, r²SCAN DFPT Γ-point phonons with their ground state (10 atoms, 30 k-points): 6.9 min on 16 vCPUs (AMD EPYC).", "pydefect, finite-size charge corrections, 20 runs: 2 to 3 s each on 4 vCPUs, summing to 45 s.", "Its runs, timed or not, include those on the perfect crystal, and any on an element, but not those behind its hull of competing phases."]}}